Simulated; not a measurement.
{"formula": "CaPtCl6", "space_group": "C2/c", "property": "effective masses", "method": {"name": "r²SCAN+rVV10 without spin–orbit coupling or phonons, as the bare bands' conductivity masses, averaged over each edge's carriers at 300 K", "program": "The DFT code and BoltzTraP2 26.3.1"}, "notes": ["A carrier's mass is the harmonic mean over directions.", "The distance to the next band is the least at one k-point, among the states within 0.1 eV of the edge.", "Spin–orbit coupling on its heavy atoms can change the masses markedly.", "Coordinates of k are in the reciprocal axes of the conventional cell.", "The remaining notes are on the crystal's structure and ground state.", "In our tests on compounds of Rh, Ir, Pd, Pt or Au with oxygen or a halogen, the gap in r²SCAN+rVV10 was typically 30 to 50% narrower than HSE06's, which may itself be too wide."], "caution": "Some of these results are doubtful; see the notes after them.", "structure": {"cell": {"a": 10.211, "b": 7.514, "c": 9.985, "beta": 89.82}, "sites": [["Ca", "4e", 0, 0.0186, 0.25], ["Pt", "4c", 0.25, 0.25, 0], ["Cl", "8f", 0.0566, 0.3331, 0.1057], ["Cl", "8f", 0.1565, 0.2927, 0.7909], ["Cl", "8f", 0.1701, 0.0406, 0.4988]], "relaxed_in": "r²SCAN+rVV10", "starting_structure": "a calculated one from the Alexandria database"}, "values": {"electron_mass_mₑ": 3.1, "electron_masses_by_direction_mₑ": {"at 19° from [10−1]": 2.5, "along b": 2.8, "at 17° from [101]": 4.9}, "electron_density_of_states_mass_mₑ": 4.1, "effective_density_of_conduction_states_at_300_K_per_cm3": 2.1e+20, "conduction_bottom_at": "zone-boundary point k = (1, 0, 0)", "distance_to_the_next_conduction_band_eV": 0.06, "hole_mass_mₑ": 5.6, "hole_masses_by_direction_mₑ": {"at 21° from the normal to the bc plane": 3.4, "along b": 7.5, "at 21° from c": 9.5}, "hole_density_of_states_mass_mₑ": 5.8, "effective_density_of_valence_states_at_300_K_per_cm3": 3.5e+20, "valence_top_at": "zone-boundary point k = (1, 0, 0)", "distance_to_the_next_valence_band_eV": 0.0}, "ground_state": {"method": "r²SCAN+rVV10", "program": "dft", "energy_above_hull_meV_per_atom": 0, "magnetic_order": "none"}, "notes_on_the_results": {"on_the_method": {"known_error": "We have no test on bands as narrow as its electrons' and holes', whose masses depend strongly on the functional, and whose real carriers often hop as small polarons."}}, "run_times": {"this_property": ["r²SCAN+rVV10 single point with band energies, 5 runs (16 atoms, 30 k-points): from 9 s (bands at 44 k-points) to 68 s (bands at 273 k-points) on 16 vCPUs, summing to 3.0 min.", "r²SCAN+rVV10 single point with band energies (16 atoms, 30 k-points, bands at 12 k-points): 14 s on 4 vCPUs (Intel Xeon).", "BoltzTraP2, band interpolation and Boltzmann transport (16 atoms, 10 bands, 565 irreducible k-points): 20 s on 4 vCPUs (Intel Xeon).", "Together these used 50 vCPU-minutes."]}}